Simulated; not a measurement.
{"formula": "Sc2Ru3Ir", "space_group": "P6_3/mmc", "property": "optical response and colour of a metal", "method": {"name": "r²SCAN", "program": "dft", "known_error": "In our tests on 21 metals, its reflectance near 633 nm missed the measured one by 4 percentage points in the median, but by 19 to 28 in copper, TiN and AuAl₂, and in an earlier test by 38 in VN."}, "notes": ["The spectrum is that of independent particles, without local fields or spin–orbit coupling. The free electrons' damping isn't calculated, but taken as 0.1 eV. The transitions between bands are smeared by 0.1 eV, and their lifetimes, which would smooth peaks and dips, are left out.", "A reflectance is a flat surface's at normal incidence, and the colour is that of its mirror reflection in daylight. They and ε are means over polarisations. The film is free-standing and has that mean ε, and the sunlight is AM1.5G. The sphere is far smaller than the wavelength, and a value for a range is a mean over photon energy.", "The lowest plasmon is taken as the first energy at which ε₁ rises through zero with an ε₂ under 2, or under 5 if that zero is sharp. The strongest peak of energy loss can lie far higher. Over 8 eV ε₁ often grazes zero, so the plasmon can be many eV wide, and another zero could have counted. Its energy hasn't been tested against measurement."], "values": {"unscreened_plasma_energy_of_free_electrons_eV": 4.0, "least_unscreened_plasma_energy_over_polarisations_eV": 3.74, "polarisation_of_plasmon_and_onset": "along c", "lowest_plasmon_eV": 9.95, "interband_onset_eV": null, "reflectance_percent": {"450 nm": 61, "550 nm": 65, "633 nm": 67, "650 nm": 67}, "permittivity_at_633_nm": {"ε1": -7.8, "ε2": 39}, "interband_ε2": {"0.5 eV": 51, "0.75 eV": 42, "1 eV": 51, "1.25 eV": 48, "1.5 eV": 48, "2 eV": 37, "3 eV": 19, "5 eV": 8.5}, "plasmonic_quality_−ε1/ε2_at_633_nm": 0.2, "colour_CIELAB": {"L*": 84, "a*": 0, "b*": 3, "C*": 3}, "sunlight_absorbed_by_an_opaque_piece_percent": 35, "daylight_through_a_10_nm_film_percent": 12, "width_of_hyperbolic_range_eV": 0.0, "absorption_of_a_small_sphere_in_water_um2_per_um3": {"400 to 700 nm": 9.8, "700 to 1350 nm": 2.9}, "mean_interband_ε2_from_800_to_2500_nm": 47}, "structure": {"cell": {"a": 5.077, "c": 8.711}, "sites": [["Sc", "4f", "1/3", "2/3", 0.0709], ["Ru", "6h", 0.828, 0.656, 0.25], ["Ir", "2a", 0, 0, 0]], "relaxed_in": "r²SCAN", "starting_structure": "a guess, made by putting other elements into a known structure and scaling its cell"}, "ground_state": {"method": "r²SCAN", "program": "dft", "energy_above_hull_meV_per_atom": 51, "magnetic_order": "none"}, "notes_on_the_results": {"notes": ["The free electrons' plasma energy is 4.00 eV (3.7 across c and 4.5 along c). The plasmon is given for light polarised along c, where the crystal conducts best. That polarisation's ε₁ first rises through zero at 0.88 eV, but with an ε₂ of 34 that is too damped to count as a plasmon. The lowest zero that is sharp, or has little loss, is the plasmon at 9.95 eV.", "For light polarised along c, the ε₂ of the transitions between bands is already over 1 at 0.3 eV, the lowest energy that is looked at, so no onset is given. A clear window, in which it stays under 1 just above the plasmon, is looked for only where the plasmon lies under 5 eV.", "At 633 nm, by axis, ε is −13 + 42i across c and 2.8 + 33i along c. Depending on the polarisation, it reflects 70% across c and 60% along c, a contrast of 10 points.", "The absorption of a small sphere of it in water has no strong, clear peak between 0.5 and 5 eV, but rises to 60 μm² per μm³ by 5 eV. The sphere's plasmon needs ε₁ near −3.5 and a small ε₂.", "From 1.65 eV to 2.17 eV, ε₁ is negative for one polarisation and positive for another, and that is the widest of several such stretches. But to count as hyperbolic it has to be larger in size than ε₂ in both, and no such range is 0.05 eV wide. Within that stretch it comes nearest at 1.84 eV, where ε is −9.9 + 50i across c and 7.1 + 37i along c."]}, "run_times": {"this_property": ["r²SCAN single point with independent-particle optics (12 atoms, 405 k-points, 209 bands, k·p interpolation between the k-points): 87 s on 4 vCPUs (AMD EPYC)."]}}